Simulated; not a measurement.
{"formula": "Ti4Co2In5", "space_group": "P2/m", "property": "electric field gradients and quadrupole couplings", "method": {"name": "r²SCAN", "program": "dft", "known_error": "In our tests on 74 crystals, none a known magnet or with a U, 83 quadrupole couplings lay typically 10% from the measured ones, but small ones can be far off, and in four salts with nearly degenerate d orbitals Fe's Mössbauer splittings were mostly 1.6 to 3 times too large."}, "notes": ["The gradients are for atoms at rest. Vzz is the tensor's principal value of largest size. A coupling is the size of eQVzz/h, for the isotope's tabulated quadrupole moment Q (Stone, IAEA, INDC(NDS)-0833, 2021). A site's number counts its element's sites in the structure's order.", "Spin–orbit coupling is left out, which can move the gradients at and beside In. In our tests it moved some heavy elements' by next to nothing, and Bi's in Bi₂Se₃ by over half.", "The gradients are those of the magnetic state, whose order, uneven filling of the orbitals or slight distortion can give a site a gradient or an asymmetry that the structure's symmetry forbids. Where it makes a site's atoms differ, the largest is given. An NQR line leaves out the hyperfine field of that order, which would split it.", "The remaining notes are on the crystal's structure and ground state.", "r²SCAN puts the magnetic metals Cr, Fe and Co too low in energy beside many of their compounds, so one that has been made can seem unstable, most of all where that element is among its competing phases.", "r²SCAN can give a metal moments that are too large, or that the real one lacks, and can choose the wrong order."], "caution": "Some of these results are doubtful; see the notes after them.", "structure": {"cell": {"a": 7.306, "b": 3.067, "c": 8.845, "beta": 95.15}, "sites": [["Ti", "2m", 0.3092, 0, 0.1609], ["Ti", "2m", 0.3074, 0, 0.563], ["Co", "2n", 0.4214, 0.5, 0.3671], ["In", "1b", 0, 0.5, 0], ["In", "2n", 0.038, 0.5, 0.3369], ["In", "2n", 0.3505, 0.5, 0.8608]], "relaxed_in": "r²SCAN", "starting_structure": "a calculated one, made by putting other elements into a structure from the Materials Project or the Crystallography Open Database and relaxing it with the learned potential PET-OMat"}, "values": {"sites": {"Ti1": {"Vzz_1e21_V_per_m2": 3.48, "asymmetry": 0.83, "isotope": "49Ti", "quadrupole_coupling_size_MHz": 20.8, "highest_NQR_line_MHz": 4.12}, "Ti2": {"Vzz_1e21_V_per_m2": -2.47, "asymmetry": 0.93, "isotope": "49Ti", "quadrupole_coupling_size_MHz": 14.7, "highest_NQR_line_MHz": 2.86}, "Co": {"Vzz_1e21_V_per_m2": 6.36, "asymmetry": 0.54, "isotope": "59Co", "quadrupole_coupling_size_MHz": 64.6, "highest_NQR_line_MHz": 13.4}, "In1": {"Vzz_1e21_V_per_m2": -14.5, "asymmetry": 0.82, "Vzz_axis": "at 60° to its shortest bond (to In)", "isotope": "115In", "quadrupole_coupling_size_MHz": 271, "highest_NQR_line_MHz": 42.6}, "In2": {"Vzz_1e21_V_per_m2": -10.1, "asymmetry": 0.28, "Vzz_axis": "at 17° to its shortest bond (to Co)", "isotope": "115In", "quadrupole_coupling_size_MHz": 188, "highest_NQR_line_MHz": 31.1}, "In3": {"Vzz_1e21_V_per_m2": -9.12, "asymmetry": 0.36, "Vzz_axis": "towards a neighbouring Co", "isotope": "115In", "quadrupole_coupling_size_MHz": 170, "highest_NQR_line_MHz": 28.1}}}, "ground_state": {"method": "r²SCAN", "program": "dft", "energy_above_hull_meV_per_atom": 15, "magnetic_order": "antiferromagnetic"}, "notes_on_the_results": {"notes": ["By Löwdin's projections, In1's p orbital along the axis of Vzz holds 0.91 electrons, and the two across it 0.68 each on average; In2's p orbital along the axis of Vzz holds 0.94 electrons, and the two across it 0.74 each on average; In3's p orbital along the axis of Vzz holds 0.91 electrons, and the two across it 0.75 each on average. These counts move charge from anions to cations, so they compare only between sites with like neighbours, and to about 0.03 electron. In our tests such counts followed large changes of a gradient, but not always those of about 10%.", "At Ti1, Ti2 and Co, a coarser mesh of k-points may change the gradient by up to a quarter, or by 0.04 × 10²¹ V/m² where it is small.", "Where the asymmetry is near 1, Vzz's sign and axis say little."]}, "run_times": {"this_property": ["r²SCAN single point with electric field gradients, 2 runs (11 atoms, spin-polarised): 2.6 min (440 k-points) and 5.4 min (924 k-points) on 16 vCPUs (AMD EPYC).", "r²SCAN single point (11 atoms, 440 k-points, spin-polarised): 2.2 min on 16 vCPUs (AMD EPYC).", "Together these used 2.7 vCPU-hours."]}}